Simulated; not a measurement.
{"formula": "MgZnTe2", "space_group": "I-42d", "property": "Seebeck coefficient against doping and temperature", "of": {"carriers": "electrons"}, "method": {"name": "Boltzmann equation at a constant relaxation time, on HSE06's bands with spin–orbit coupling, as our own script fitted them to its levels and r²SCAN's", "program": "The DFT code and BoltzTraP2 26.3.1"}, "notes": ["BoltzTraP2 interpolated the bands from 119 k-points that symmetry leaves distinct, and misses further points near the edges by about 2 meV.", "Each mass is that of one parabolic band with as many electrons and the same conductivity or Seebeck coefficient.", "The values without an axis are for grains of all orientations side by side.", "While one sign of carrier conducts, the coefficient depends on how the relaxation time changes with energy, and not on its length. The second set of values has scattering in proportion to the density of states, which in doped crystals missed measurements by more, nearly always falling short, and sometimes had the wrong sign.", "Doping only moves the Fermi level in the static crystal's bands, which is crude at 10²¹ per cm³. Phonon drag and polarons are left out, and whether the crystal can be so doped or so heated isn't calculated.", "The remaining notes are on the crystal's structure and ground state.", "The gap in r²SCAN+rVV10 is typically 20 to 30% too narrow, by our tests.", "With spin–orbit coupling a gap in r²SCAN+rVV10 is usually too narrow, so it needn't be nearer the real one than the gap without."], "caution": "Some of these results are doubtful; see the notes after them.", "values": {"net_doping_per_cm3": [1e+18, 1e+19, 1e+20, 1e+21], "seebeck_coefficient_microvolt_per_K": {"300 K": [-258, -96, -34, null], "600 K": [-349, -167, -88, null], "900 K": [-424, -240, -149, null]}, "seebeck_coefficient_with_scattering_by_density_of_states_microvolt_per_K": {"300 K": [-208, -61, 18, null], "600 K": [-293, -116, 11, null], "900 K": [-347, -160, -14, null]}, "seebeck_coefficient_by_axis_microvolt_per_K": {"a": {"300 K": [-258, -96, -35, null], "600 K": [-349, -168, -92, null], "900 K": [-427, -243, -156, null]}, "c": {"300 K": [-257, -96, -31, null], "600 K": [-348, -166, -80, null], "900 K": [-420, -235, -135, null]}}, "conductivity_over_relaxation_time_1e18_per_ohm_m_s": {"300 K": [0.17, 1.6, 12, null], "600 K": [0.16, 1.5, 11, null], "900 K": [0.14, 1.4, 10, null]}, "conductivity_over_relaxation_time_by_axis_1e18_per_ohm_m_s": {"a": {"300 K": [0.17, 1.6, 12, null], "600 K": [0.16, 1.5, 11, null], "900 K": [0.14, 1.4, 10, null]}, "c": {"300 K": [0.17, 1.6, 12, null], "600 K": [0.16, 1.5, 11, null], "900 K": [0.14, 1.3, 9.4, null]}}, "fermi_level_above_the_conduction_band_bottom_eV": {"300 K": [-0.01, 0.1, 0.4, null], "600 K": [-0.08, 0.07, 0.36, null], "900 K": [-0.18, 0.02, 0.3, null]}, "conductivity_mass_in_electron_masses": {"300 K": [0.16, 0.17, 0.24, null], "600 K": [0.18, 0.18, 0.25, null], "900 K": [0.2, 0.21, 0.28, null]}, "seebeck_mass_in_electron_masses": {"300 K": [0.16, 0.16, 0.24, null], "600 K": [0.16, 0.17, 0.33, null], "900 K": [0.19, 0.21, 0.43, null]}, "highest_power_factor_over_relaxation_time_1e10_W_per_m_K2_s": {"300 K": 7.8, "600 K": 32, "900 K": 66}, "doping_at_that_power_factor_per_cm3": {"300 K": 2e+20, "600 K": 3e+20, "900 K": 5e+20}, "seebeck_coefficient_at_that_power_factor_microvolt_per_K": {"300 K": -61, "600 K": -110, "900 K": -142}, "with_a_coefficient_of_at_least_100_microvolt_per_K": {"highest_power_factor_over_relaxation_time_1e10_W_per_m_K2_s": {"300 K": 1.6}, "doping_at_that_power_factor_per_cm3": {"300 K": 5e+18}, "seebeck_coefficient_at_that_power_factor_microvolt_per_K": {"300 K": -135}}, "gap_of_these_bands_eV": 2.52}, "structure": {"cell": {"a": 6.289, "c": 12.42}, "sites": [["Mg", "4a", 0, 0, 0], ["Zn", "4b", 0, 0, 0.5], ["Te", "8d", 0.2686, 0.25, 0.125]], "relaxed_in": "r²SCAN+rVV10", "starting_structure": "a calculated one from the Alexandria database"}, "ground_state": {"method": "r²SCAN+rVV10", "program": "dft", "energy_above_hull_meV_per_atom": 16, "magnetic_order": "none"}, "notes_on_the_results": {"notes": ["The bands are r²SCAN's, corrected by a fit to HSE06's own levels at 37 k-points. Near the edges the fit misses a point that is left out of it by about 3 meV, on average.", "The bands have a gap of 2.52 eV, against a gap of 2.23 eV in r²SCAN with spin–orbit coupling.", "Within 0.3 eV of their bottom, the conduction bands have minima at Γ (one valley).", "A null Seebeck coefficient at one doping is where the Fermi level would lie over 0.5 eV beyond the gap, which wasn't calculated.", "The highest power factor is sought among the dopings of 10¹⁷ to 10²¹ per cm³ that give the coefficient the carriers' own sign, and leave the Fermi level within 0.5 eV of the gap. At 300, 600 and 900 K it is still rising at one of those limits. At 300 K its coefficient is under 100 μV/K in size, so the carriers' own conduction of heat would leave a poor thermoelectric."], "on_the_method": {"known_error": "In our only tests with gaps over 1 eV in r²SCAN, on three oxides and TiCoSb, whose gaps reach 2.2 eV, it fell short of all 14 measured coefficients, typically by a third."}}, "run_times": {"this_property": ["r²SCAN single point, 2 runs (8 atoms): 8 s (36 k-points) and 10 s (147 k-points) on 4 vCPUs (AMD EPYC).", "r²SCAN single point with band energies, 2 runs (8 atoms, 36 k-points): 8 s (bands at 3 k-points) and 14 s (bands at 39 k-points) on 4 vCPUs (AMD EPYC).", "r²SCAN+SOC single point with band energies, 3 runs (8 atoms, 36 k-points): from 16 s (bands at 42 k-points) to 35 s (bands at 81 k-points) on 16 vCPUs (AMD EPYC), summing to 70 s.", "r²SCAN+SOC single point with band energies, 3 runs (8 atoms, 36 k-points): from 20 s (bands at 3 k-points) to 24 s (bands at 5 k-points) on 4 vCPUs (AMD EPYC), summing to 68 s.", "Gaussian-process model of a hybrid's correction to the bands, 3 runs: 1 s each on 4 vCPUs (AMD EPYC), summing to 3 s.", "HSE06+SOC single point with band energies, 2 runs (8 atoms, 16 k-points, light settings): 3.3 min (bands at 14 k-points) and 3.9 min (bands at 18 k-points) on 16 vCPUs (AMD EPYC).", "BoltzTraP2, band interpolation and Boltzmann transport (8 atoms, 18 bands, 119 irreducible k-points): 7 s on 4 vCPUs (AMD EPYC).", "BoltzTraP2, band interpolation and search for valleys (8 atoms, 18 bands, 119 irreducible k-points): 6 s on 4 vCPUs (AMD EPYC).", "Together these used 2.4 vCPU-hours."]}}